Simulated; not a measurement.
{"formula": "ZnSiO3", "space_group": "C2/c", "property": "a calculation that gave no result", "of": {"calculation": "a search for hops corrected by DFT", "settings": {"ion": "Zn", "by": "interstitial", "directions": 3}}, "method": {"name": "a search for hops corrected by DFT, for the crystal as relaxed in r²SCAN", "program": "UPET 0.3.1, and the DFT code"}, "notes": ["The remaining notes are on the crystal's structure and ground state.", "The measured crystal that matches it was made under high pressure, and may be only metastable at normal pressure.", "The gap in r²SCAN is typically 20 to 30% too narrow, by our tests."], "structure": {"cell": {"a": 9.8, "b": 9.204, "c": 5.294, "beta": 111.72}, "sites": [["Zn", "4e", 0, 0.109, 0.25], ["Zn", "4e", 0, 0.766, 0.25], ["Si", "8f", 0.1976, 0.4154, 0.2334], ["O", "8f", 0.1207, 0.2606, 0.1253], ["O", "8f", 0.1231, 0.0865, 0.644], ["O", "8f", 0.1448, 0.4735, 0.4737]], "relaxed_in": "r²SCAN", "starting_structure": "a measured one from the Crystallography Open Database"}, "ground_state": {"method": "r²SCAN", "program": "dft", "energy_above_hull_meV_per_atom": 28, "magnetic_order": "none"}, "notes_on_the_results": {"notes": ["No barrier is given for interstitial Zn in all three directions, since one candidate hop's saddle wasn't reached or wasn't sought, and the learned potential's rough energy halfway along it, 0.85 eV in this supercell, leaves open that this hop gives a lower path, once 0.18 eV is allowed for that energy's error. The search ran in the learned potential PET-MAD, in a supercell of 60 atoms that repeats every 9.2 Å, with the crystal's lattice held. The interstitial is made by adding Zn²⁺, against a uniform background charge. As the potential relaxes it in this supercell, without DFT, the interstitial is a pair of Zn atoms 2.64 Å apart that share one Zn2 site. Energies are counted from the interstitial's lowest form, and the potential's values, in the same supercell, are in brackets. Those values, all of the potential's other figures below and the lengths of the hops come from structures that the potential relaxed and DFT didn't. The hop calculated in r²SCAN is one in which 4 atoms move, but not in step, by 4.76, 2.83, 1.42 and 1.40 Å, with its saddle at 1.31 eV (1.30). The potential's own energies, on structures that it relaxed and DFT didn't, give 1.30 eV in this supercell. Taken as they stand, DFT's give a path in all three directions at 1.31 eV. That figure is at best an upper limit, and doesn't count as a value. The path also needs 1 other kind of hop, with a lower saddle, which only the potential calculated. The potential's own figures are also in doubt, since the top of a hop that may decide the barrier changes from 0.84 to 0.58 eV between supercells of 60 and 300 atoms. Within one search, any second potential only recalculates the energies, with no atom moved, and its figures aren't given here."]}, "run_times": {"this_calculation": ["The learned potential PET-MAD, relaxations and nudged elastic bands for an interstitial's hops, then single points of the smaller cell in PET-OMat (61 atoms, at least 10 paths, minima and saddles relaxed again with 301 atoms): 4.6 h on 16 vCPUs (AMD EPYC).", "The learned potential PET-MAD, finite-difference Hessian to precondition DFT's steps, 2 runs (61 atoms): 58 to 65 s each on 4 vCPUs (AMD EPYC).", "r²SCAN single point, 7 runs (61 atoms, 1 k-point, charged cell): 11 to 13 s each on 4 vCPUs (AMD EPYC), summing to 83 s.", "Together these used 73 vCPU-hours."]}}